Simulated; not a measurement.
{"material": "amorphous SiO₂/largely crystalline HfO₂ with an oxide layer of 50% Hg and 50% Mo", "family": "dipole layers between amorphous silica and largely crystalline hafnia", "design": {"dopant": "Mo", "codopant": "Hg", "share": 50}, "added_cations_1e14_per_cm2": {"Hg": 3.63, "Mo": 3.63}, "method": "Learned potentials made this structure. NEP89 quenched the two films, and PET-MAD relaxed them, and then, with every mass set to 25 u, melted the middle of the stack at 5000 K, held it at 3200 K for 4.5 ps, cooled it to 1400 K in 9 ps and then to 100 K, and relaxed it. r²SCAN at 500 eV (PAW, Γ point, dipole correction) then relaxed it for up to 12 steps, towards 0.12 eV/Å. Atoms tagged 0 stayed where the potentials put them, and those tagged 2 moved as one body. The undoped stacks' and crystalline oxides' values were calculated beforehand in the DFT code, with the same PAW files. A threshold shift is the vacuum step of a blank, which is the same stack with a layer of HfO₂, less this stack's.", "check_against_measurements": "This method missed its check: for six elements, differences between mean shifts were 0.32 V off, where 0.25 was allowed and predicting no change gives 0.44. That supports a large change's direction, and not its size. The other quantities are unchecked. No measured shift was compared for Hg. No measured shift was compared for Mo.", "limits": "There is no silicon channel, gate metal or fixed charge, and the layer was put at the interface by hand. The potentials have no explicit long-range electrostatics. PET-MAD's energies favour large dipoles more than r²SCAN's do, so it probably exaggerates differences between layers. The slab's free faces can set its gap. The melt's height is fixed by an assumed volume for each oxide, which the added thickness mostly repeats.", "note": "This is one small glass. Its step scatters from glass to glass by 0.6 to 1.2 V, depending on the layer, so only the mean of many is a prediction. A state's shares are as the DFT code divides it among the atoms, and another division would give other shares.", "zero_of_the_shifts": "The blank only adds HfO₂ to HfO₂, which should shift nothing, yet its vacuum step lies 0.26 ± 0.05 V from that of the stack with no layer, for an unknown cause. So the zero of these shifts is unsure by about that much, and those from the blank were mostly more negative than the measured ones.", "threshold_shift_of_all_cells_V": {"mean": -0.669, "standard_error": 0.073, "cells": 98, "mean_from_the_stack_with_no_layer": -0.416}, "r2SCAN": {"vacuum_step_hafnia_less_silica_eV": -1.325, "slab_gap_eV": 1.381, "highest_filled_state_shares": {"O": 0.93, "Si": 0.0, "Hf": 0.05, "Hg": 0.01, "Mo": 0.0}, "lowest_empty_state_shares": {"O": 0.37, "Si": 0.01, "Hf": 0.01, "Hg": 0.29, "Mo": 0.32}, "threshold_shift_V": 0.03, "largest_force_left_eV_per_angstrom": 1.219, "dopants": {"Hg": {"effective_coordination_number": 2.27, "oxygen_bond_angstrom": 2.054, "share_of_its_oxygens_on_Si": 0.33, "share_of_its_oxygens_on_Hf": 0.44}, "Mo": {"effective_coordination_number": 4.13, "oxygen_bond_angstrom": 1.805, "share_of_its_oxygens_on_Si": 0.16, "share_of_its_oxygens_on_Hf": 0.53}}, "Si_O_Si_bridges": 41, "oxygens_on_one_Si": 14, "O_O_bonds": 0}, "structure_from_the_learned_potentials": {"cell_angstrom": [10.5, 10.5, 30.0], "elements": "O O Si O O O O Si O O O Si O O O Si O Si Si O O O O O O O Si O Si Si O O O Si O O Si O Si O Si O O O O Si O O Si O Si O O O O Si O O Si O O Si Si O O Si Si O Si Si O O O O Hf O O O O O O O O O Hf Hf O Hf Hf O O Hf O Hf O O O Hf O Hf Hf O O O O O O Hf Hf O O O Hf Hf O O Hf O Hf O O Hf O O O Hf O O O O Hf Hf O Hf O O O Hf O O O O Hf Hf O Hg O Hg Mo Mo O O Hg O O O O Mo O O O Mo O Hg O O O O", "tags": "100010011000011001001011001001101010111110011001111100111000010011110011221211122212221211122112112121212221221112121211222212211112221121112121111111111111111111111111", "positions_angstrom": [[8.095, 7.004, 10.572], [10.329, 9.98, 5.605], [3.38, 1.358, 6.308], [6.757, 5.049, 8.502], [1.001, 9.503, 9.918], [6.169, 8.656, 5.804], [4.841, 9.188, 7.987], [2.195, 9.306, 10.999], [7.723, 5.101, 18.475], [3.032, 5.545, 5.379], [8.821, 7.913, 5.681], [7.364, 7.682, 6.348], [7.902, 3.769, 6.533], [8.875, 4.599, 10.416], [2.952, 2.296, 10.384], [0.332, 0.782, 6.423], [10.494, 8.426, 7.713], [4.181, 2.104, 9.343], [10.331, 9.633, 8.802], [9.469, 2.91, 8.529], [6.19, 8.617, 10.053], [4.723, 3.605, 9.129], [6.22, 5.086, 10.916], [5.395, 1.198, 9.924], [10.488, 4.592, 6.825], [1.016, 7.548, 5.414], [10.043, 3.655, 9.861], [3.54, 8.05, 6.042], [9.413, 3.357, 6.968], [7.804, 5.506, 11.223], [7.997, 5.166, 12.787], [0.295, 0.471, 8.026], [1.576, 2.196, 12.711], [10.304, 8.426, 6.083], [7.684, 7.657, 14.909], [1.853, 0.997, 5.987], [0.589, 9.501, 13.433], [10.021, 7.347, 16.344], [2.849, 1.713, 11.894], [8.418, 2.104, 12.507], [10.389, 2.003, 12.548], [9.912, 2.078, 6.101], [6.963, 6.157, 6.044], [4.725, 6.524, 9.181], [0.801, 4.577, 9.299], [3.625, 4.202, 6.146], [1.872, 6.428, 7.545], [1.43, 8.665, 12.294], [7.69, 8.196, 9.534], [3.44, 8.526, 10.255], [5.465, 5.048, 9.473], [10.406, 0.357, 12.822], [3.558, 1.579, 7.915], [3.666, 2.724, 5.456], [4.156, 2.142, 12.77], [4.763, 8.203, 9.356], [2.881, 0.113, 11.646], [4.324, 0.111, 5.841], [2.386, 6.914, 6.061], [5.187, 4.408, 6.513], [7.48, 7.823, 7.947], [9.09, 8.252, 15.36], [4.714, 9.126, 6.386], [2.556, 3.998, 7.369], [4.604, 7.436, 19.009], [8.302, 4.002, 17.363], [4.544, 3.233, 13.918], [10.106, 3.039, 13.857], [6.7, 4.818, 6.89], [1.29, 4.928, 7.781], [9.904, 8.56, 13.991], [8.848, 9.391, 9.501], [6.324, 5.775, 24.556], [1.074, 8.529, 22.796], [8.059, 3.557, 14.039], [1.066, 5.801, 22.604], [7.116, 2.853, 17.5], [4.46, 2.267, 18.524], [4.811, 5.243, 16.029], [4.578, 8.531, 22.784], [4.577, 0.556, 22.599], [6.325, 0.525, 24.552], [2.39, 8.389, 17.098], [2.822, 5.776, 24.55], [9.827, 9.649, 23.093], [8.073, 1.812, 24.189], [2.781, 4.7, 20.957], [8.073, 7.061, 24.186], [0.964, 0.368, 20.422], [2.223, 2.029, 20.24], [4.137, 4.756, 13.415], [4.574, 1.814, 24.182], [4.573, 3.28, 22.793], [4.121, 1.075, 20.14], [6.17, 4.619, 20.957], [9.824, 8.214, 24.62], [7.218, 8.469, 18.232], [8.203, 1.081, 20.449], [6.322, 8.216, 24.608], [4.384, 5.847, 20.464], [4.574, 7.066, 24.177], [6.753, 9.71, 20.824], [6.322, 2.966, 24.617], [5.993, 1.677, 20.508], [1.07, 3.277, 22.793], [9.821, 5.772, 24.556], [8.08, 8.526, 22.795], [2.943, 8.639, 19.247], [9.819, 4.396, 23.086], [9.821, 2.964, 24.613], [1.562, 5.409, 14.349], [1.032, 7.83, 19.12], [8.227, 5.427, 20.435], [2.821, 4.397, 23.086], [9.731, 10.031, 20.996], [2.828, 8.216, 24.607], [1.093, 6.811, 17.368], [9.828, 0.524, 24.565], [3.73, 3.784, 17.215], [8.024, 3.072, 20.147], [2.822, 2.965, 24.613], [2.827, 9.648, 23.082], [8.08, 0.55, 22.608], [4.575, 5.801, 22.6], [2.825, 7.242, 20.755], [1.072, 1.812, 24.185], [2.829, 0.524, 24.55], [4.695, 9.884, 19.186], [8.324, 4.534, 15.829], [10.149, 1.781, 19.921], [6.188, 3.302, 19.277], [6.324, 4.397, 23.087], [8.071, 3.273, 22.793], [1.071, 7.063, 24.184], [1.883, 3.104, 17.581], [10.102, 4.496, 20.889], [8.072, 5.8, 22.604], [0.754, 3.346, 19.275], [6.542, 7.026, 20.517], [2.798, 9.934, 20.95], [1.07, 0.554, 22.604], [1.839, 10.327, 18.632], [6.331, 9.649, 23.082], [0.889, 6.34, 20.583], [0.556, 0.842, 16.625], [5.556, 9.664, 13.699], [10.399, 2.546, 10.962], [0.727, 3.098, 15.675], [1.905, 10.248, 16.53], [7.826, 0.656, 16.685], [4.701, 4.738, 18.794], [9.48, 6.918, 20.505], [6.9, 1.63, 11.227], [2.519, 5.539, 16.672], [8.801, 9.679, 16.143], [3.333, 0.62, 16.403], [0.989, 5.356, 18.832], [3.211, 5.728, 14.75], [3.505, 7.369, 14.447], [6.131, 3.13, 14.1], [3.664, 3.078, 15.293], [6.176, 8.516, 19.55], [8.361, 1.833, 15.485], [6.366, 6.423, 15.677], [1.582, 9.769, 14.719], [6.231, 0.267, 16.314], [9.783, 3.518, 17.801], [8.043, 0.575, 18.529]]}, "structure_after_r2SCAN": {"cell_angstrom": [10.5, 10.5, 30.0], "elements": "O O Si O O O O Si O O O Si O O O Si O Si Si O O O O O O O Si O Si Si O O O Si O O Si O Si O Si O O O O Si O O Si O Si O O O O Si O O Si O O Si Si O O Si Si O Si Si O O O O Hf O O O O O O O O O Hf Hf O Hf Hf O O Hf O Hf O O O Hf O Hf Hf O O O O O O Hf Hf O O O Hf Hf O O Hf O Hf O O Hf O O O Hf O O O O Hf Hf O Hf O O O Hf O O O O Hf Hf O Hg O Hg Mo Mo O O Hg O O O O Mo O O O Mo O Hg O O O O", "tags": "100010011000011001001011001001101010111110011001111100111000010011110011221211122212221211122112112121212221221112121211222212211112221121112121111111111111111111111111", "positions_angstrom": [[8.167, 7.046, 10.464], [10.329, 9.98, 5.605], [3.38, 1.358, 6.308], [6.757, 5.049, 8.502], [1.061, 9.55, 9.834], [6.169, 8.656, 5.804], [4.841, 9.188, 7.987], [2.198, 9.172, 10.893], [7.298, 5.143, 17.824], [3.032, 5.545, 5.379], [8.821, 7.913, 5.681], [7.364, 7.682, 6.348], [7.902, 3.769, 6.533], [8.868, 4.568, 10.418], [2.958, 2.124, 10.333], [0.332, 0.782, 6.423], [10.494, 8.426, 7.713], [4.197, 2.09, 9.285], [10.331, 9.633, 8.802], [9.469, 2.91, 8.529], [6.19, 8.6, 10.057], [4.723, 3.605, 9.129], [6.225, 5.142, 10.875], [5.427, 1.143, 9.748], [10.488, 4.592, 6.825], [1.016, 7.548, 5.414], [10.065, 3.696, 9.804], [3.54, 8.05, 6.042], [9.413, 3.357, 6.968], [7.811, 5.587, 11.084], [8.002, 5.399, 12.678], [0.295, 0.471, 8.026], [1.618, 2.017, 12.662], [10.304, 8.426, 6.083], [7.13, 7.897, 14.455], [1.853, 0.997, 5.987], [0.271, 9.345, 12.986], [9.588, 7.344, 15.701], [2.878, 1.514, 11.813], [8.381, 2.132, 12.196], [10.464, 1.948, 12.324], [9.912, 2.078, 6.101], [6.963, 6.157, 6.044], [4.734, 6.512, 9.107], [0.806, 4.635, 9.303], [3.625, 4.202, 6.146], [1.872, 6.428, 7.545], [1.265, 8.469, 12.038], [7.695, 8.249, 9.488], [3.449, 8.417, 10.201], [5.453, 5.054, 9.437], [10.298, 0.308, 12.439], [3.558, 1.579, 7.915], [3.666, 2.724, 5.456], [4.241, 1.96, 12.592], [4.784, 8.173, 9.304], [2.904, -0.1, 11.693], [4.324, 0.111, 5.841], [2.386, 6.914, 6.061], [5.187, 4.408, 6.513], [7.48, 7.823, 7.947], [8.693, 8.294, 14.754], [4.714, 9.126, 6.386], [2.556, 3.998, 7.369], [4.168, 7.464, 18.336], [8.008, 3.987, 16.87], [4.509, 3.209, 13.594], [10.079, 3.062, 13.529], [6.7, 4.818, 6.89], [1.29, 4.928, 7.781], [9.397, 8.529, 13.323], [8.842, 9.449, 9.5], [5.845, 5.826, 23.85], [0.595, 8.58, 22.089], [8.027, 3.636, 13.582], [0.586, 5.852, 21.898], [6.78, 2.856, 16.874], [4.067, 2.297, 17.985], [4.495, 5.292, 15.566], [4.098, 8.582, 22.077], [4.097, 0.607, 21.892], [5.845, 0.576, 23.845], [2.116, 8.373, 16.519], [2.342, 5.828, 23.844], [9.347, 9.7, 22.387], [7.593, 1.863, 23.482], [2.249, 4.708, 20.181], [7.594, 7.112, 23.479], [0.513, 0.41, 19.769], [1.876, 2.034, 19.651], [3.96, 4.676, 13.002], [4.095, 1.865, 23.476], [4.093, 3.331, 22.087], [3.737, 1.084, 19.622], [5.733, 4.661, 20.272], [9.344, 8.265, 23.914], [6.669, 8.581, 17.414], [7.809, 1.131, 19.844], [5.842, 8.267, 23.901], [3.951, 5.895, 19.774], [4.094, 7.117, 23.471], [6.345, 9.724, 20.075], [5.842, 3.017, 23.911], [5.661, 1.675, 19.876], [0.59, 3.328, 22.086], [9.342, 5.823, 23.85], [7.6, 8.577, 22.089], [2.523, 8.652, 18.62], [9.34, 4.447, 22.379], [9.341, 3.015, 23.907], [1.56, 5.939, 13.448], [0.57, 7.947, 18.432], [7.75, 5.577, 19.776], [2.341, 4.448, 22.379], [9.27, 10.073, 20.268], [2.348, 8.267, 23.9], [0.723, 6.877, 16.689], [9.348, 0.575, 23.858], [3.365, 3.796, 16.692], [7.616, 3.118, 19.488], [2.342, 3.016, 23.906], [2.348, 9.7, 22.375], [7.6, 0.601, 21.901], [4.096, 5.852, 21.894], [2.375, 7.258, 20.087], [0.593, 1.864, 23.478], [2.349, 0.576, 23.843], [4.264, 9.918, 18.543], [8.172, 4.607, 15.377], [9.778, 1.936, 19.505], [5.791, 3.318, 18.65], [5.844, 4.448, 22.381], [7.591, 3.324, 22.087], [0.591, 7.114, 23.478], [1.534, 3.161, 17.113], [9.642, 4.653, 20.182], [7.592, 5.851, 21.897], [0.448, 3.477, 18.882], [6.082, 7.067, 19.79], [2.35, 9.966, 20.271], [0.59, 0.605, 21.897], [1.422, 10.377, 17.963], [5.851, 9.7, 22.376], [0.402, 6.48, 19.891], [0.197, 0.94, 15.947], [4.993, 9.171, 14.585], [10.53, 2.558, 10.825], [0.542, 3.228, 15.299], [1.495, 10.296, 16.012], [7.555, 0.704, 16.066], [4.33, 4.789, 18.162], [8.995, 7.065, 19.814], [6.928, 1.671, 10.92], [2.144, 5.568, 15.868], [8.531, 9.752, 15.554], [2.98, 0.544, 15.709], [0.601, 5.476, 18.137], [3.127, 5.916, 14.156], [3.839, 7.554, 13.933], [6.093, 3.292, 13.774], [3.617, 2.975, 14.915], [5.731, 8.574, 18.82], [8.253, 1.897, 15.046], [6.242, 6.228, 15.265], [1.093, 9.443, 14.385], [5.971, 0.272, 15.387], [9.44, 3.504, 17.397], [7.736, 0.615, 17.855]]}, "run_times": ["melt and quench of 2 cells with the learned potential PET-MAD, 64 runs (168 atoms): 3,523 to 6,731 s each on 4 vCPUs (AMD EPYC, Intel Xeon).", "r²SCAN relaxation, 121 runs (168 atoms): 166 to 1,417 s each on 16 vCPUs (AMD EPYC, Intel Xeon).", "HSE06 single point, 3 runs (168 atoms): 482 to 1,076 s each on 16 vCPUs (AMD EPYC, Intel Xeon)."]}